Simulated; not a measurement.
{"formula": "KC2O2N5", "space_group": "P-1", "property": "band gap", "method": {"name": "HSE06, without phonons or spin–orbit coupling, but for the values that name the coupling", "program": "dft", "known_error": "In our tests on 150 semiconductors to which it gave 1 to 4 eV, HSE06 missed the measured gap by 0.3 eV on average, and was up to about 1 eV too narrow in ionic ones."}, "notes": ["Coordinates of k are in the reciprocal axes of the conventional cell."], "structure": {"cell": {"a": 7.216, "b": 7.275, "c": 11.569, "alpha": 89.17, "beta": 73.1, "gamma": 64.59}, "sites": [["K", "2i", 0.0435, 0.4443, 0.1857], ["K", "2i", 0.348, 0.3284, 0.4481], ["C", "2i", 0.1064, 0.9255, 0.2928], ["C", "2i", 0.2996, 0.9335, 0.9945], ["C", "2i", 0.312, 0.804, 0.2023], ["C", "2i", 0.397, 0.7967, 0.0732], ["O", "2i", 0.0353, 0.652, 0.3791], ["O", "2i", 0.3553, 0.4517, 0.8746], ["O", "2i", 0.4448, 0.2359, 0.2005], ["O", "2i", 0.5061, 0.4008, 0.6687], ["N", "2i", 0.0056, 0.8708, 0.684], ["N", "2i", 0.0076, 0.1579, 0.6288], ["N", "2i", 0.0956, 0.1906, 0.9276], ["N", "2i", 0.12, 0.1104, 0.029], ["N", "2i", 0.1844, 0.8328, 0.5929], ["N", "2i", 0.1893, 1.0039, 0.5578], ["N", "2i", 0.2523, 0.0726, 0.8306], ["N", "2i", 0.3838, 0.909, 0.8706], ["N", "2i", 0.4073, 0.3553, 0.9697], ["N", "2i", 0.4684, 0.6554, 0.2351]], "relaxed_in": "r²SCAN", "starting_structure": "a measured one from the Crystallography Open Database"}, "values": {"band_gap_eV": 3.43, "gap_type": "indirect", "valence_top_at": "zone-boundary point k = (0.5, 0, 0.5)", "conduction_bottom_at": "zone-boundary point k = (0, 0, 0.5)", "least_direct_gap_eV": 3.5, "least_direct_gap_at": "zone-boundary point k = (0, 0, 0.5)", "band_gap_with_spin_orbit_eV": 3.43}, "ground_state": {"method": "r²SCAN", "program": "dft", "energy_above_hull_meV_per_atom": 669, "band_gap_eV": 2.57, "magnetic_order": "none"}, "notes_on_the_results": {"notes": ["Spin–orbit coupling doesn't change the gap in r²SCAN on this structure, and so is taken not to change HSE06's."]}, "run_times": {"this_property": ["HSE06 single point with band energies (40 atoms, 24 k-points, bands at 4 k-points): 34 s on 32 vCPUs (AMD EPYC).", "r²SCAN+SOC single point with band energies (40 atoms, 24 k-points, with a search for the band edges over many further k-points): 38 s on 16 vCPUs (AMD EPYC).", "Together these used 28 vCPU-minutes.", "Of these, the runs added for a study of the band edges with spin–orbit coupling (methods run: r²SCAN+SOC) used 10 vCPU-minutes.", "A calculation may also rest on runs that weren't added for it."]}}